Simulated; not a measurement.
{"formula": "WSe2", "space_group": "P6_3/mmc", "property": "point defect", "of": {"defect": "Ge on Se's site"}, "method": {"name": "r²SCAN+rVV10 supercell at one k-point, searched from several starting structures in PBEsol, corrected for its size, and set against HSE06's band edges, with the energies of the states that are stable or nearly so from a larger supercell of 114 atoms", "program": "VASP 6.6.1, with our DFT code for the band edges and the permittivity, and pydefect 0.10.1 for the correction", "known_error": "This sort of defect wasn't checked systematically, but donors' levels deeper than 0.1 eV were 0.4 eV from measured ones on average, and anion vacancies' 0.6 eV; formation energies were 0.5 eV off for Schottky and Frenkel pairs, nearly all in halides, and a like calculation of neutral oxygen vacancies was 0.8 eV off; those tests had no larger supercell."}, "notes": ["Charges from +2 to −2 were calculated, in a supercell of 54 atoms whose images lie 9.9 Å apart. There, at one mean-value k-point, away from Γ, VASP relaxed 21 defect structures with PBEsol, and then, with r²SCAN+rVV10, the best at each charge that the defect held. A relaxation stops, often at its first step in the second functional, once it is predicted to gain under 4 meV more in the first or 8 meV in the second, and that gain is counted. One that runs out of steps may have up to 50 meV left. The size correction (after Kumagai and Oba) uses a static permittivity of 6.4 to 14.6 by axis.", "The remaining notes are on the crystal's structure and ground state.", "The gap in r²SCAN+rVV10 is typically 20 to 30% too narrow, by our tests."], "caution": "Some of these results are doubtful; see the notes after them.", "values": {"host_band_gap_eV": 1.5, "stable_charges": [0, -1, -2], "transition_levels": [{"charges": "0/-1", "above_valence_band_eV": 0.47, "below_conduction_band_eV": 1.03}, {"charges": "-1/-2", "above_valence_band_eV": 1.09, "below_conduction_band_eV": 0.41}], "formation_energy_with_fermi_level_at_valence_band_top_eV": {"+2": 2.93, "+1": 2.47, "0": 2.2, "-1": 2.67, "-2": 3.76}, "formation_energy_with_fermi_level_in_mid_gap_eV": 1.92, "growth_for_these_energies": {"favours_the_defect": "most", "chemical_potentials_from_elements_at_0_K_eV": {"Ge": 0.0, "Se": -0.92}, "in_equilibrium_with": ["elemental Ge", "elemental W"]}, "unpaired_electrons": {"0": null, "-1": 1, "-2": 0}, "capture_of_a_carrier": {"charge_before": 0, "captures": "electron", "zero_phonon_line_eV": 1.03, "relaxation_energy_eV": 0.32, "mean_phonon_energy_meV": 21, "huang_rhys_factor": 15.1, "classical_barrier_to_nonradiative_capture_eV": 0.4, "emission_peak_if_radiative_eV": 0.71, "emission_width_at_300_K_eV": 0.31}}, "structure": {"cell": {"a": 3.3, "c": 13.149}, "sites": [["W", "2c", "1/3", "2/3", 0.25], ["Se", "4f", "1/3", "2/3", 0.6233]], "relaxed_in": "r²SCAN+rVV10", "starting_structure": "a measured one from the Crystallography Open Database"}, "ground_state": {"method": "r²SCAN+rVV10", "program": "our DFT code", "energy_above_hull_meV_per_atom": 0, "magnetic_order": "none"}, "notes_on_the_results": {"notes": ["Aligned by the mean electrostatic potential, HSE06's valence-band top lies 0.18 eV below r²SCAN+rVV10's, and its conduction-band bottom 0.20 eV above r²SCAN+rVV10's, whose gap is 1.12 eV with the supercell's settings. These values leave out spin–orbit coupling, which narrows the ground state's gap by 0.08 eV. Unless it is said below, a deep level stays put while those edges move, so its depth changes by that edge's shift.", "With r²SCAN+rVV10, VASP also relaxed the states that are stable or nearly so in a larger supercell, of 114 atoms whose images lie 14.4 Å apart, and corrected them likewise. That changed their energies by −0.06 eV at +1, −0.04 eV at 0, −0.07 eV at −1 and −0.07 eV at −2. The results include those changes, while the structures, the relaxation that follows a capture and any other state's energy are the first cell's. Counting from the valence-band top, the first cell alone gave (0/−1) at 0.50 eV; (−1/−2) at 1.10 eV.", "No positive state was found to be stable in the gap (though the crossing (+1/0) lies only 0.27 eV inside the valence band).", "At a charge of −2, it has 3 W at 2.62 Å, where Se had 3 W at 2.53 Å. At a charge of −1, with one unpaired electron and 34% of the atoms' spin on one Ge, it has 3 W at 2.54 Å, where Se had 3 W at 2.53 Å. At a charge of 0, it has 3 W at 2.46 Å and 1 Se at 2.90 Å, where Se had 3 W at 2.53 Å.", "At a charge of 0 the defect can capture an electron from the conduction-band bottom, which frees 1.03 eV. The atoms then move, by 4.1 amu^½ Å in mass-weighted distance, and give 0.32 eV to phonons, so the emission peaks at 0.71 eV. By the forces that set off that motion, the phonons' mean energy is 21 meV, and so the Huang–Rhys factor is 15. That makes the band 0.19 eV wide at half its height in the cold, and 0.31 eV at 300 K. The two states' parabolas cross 0.40 eV up, which is the classical barrier to capture without light. Any error in HSE06's gap passes into these energies. Stiff modes rule the phonons' mean energy, so the Huang–Rhys factor is a lower bound. In our tests in GaN, this method's emission peaks were 0.15 to 0.9 eV too low.", "The spin isn't settled, since in the first supercell, with two unpaired electrons the charge of 0 lies only about 0.13 eV higher than with none.", "These further numbers aren't settled. At a charge of −1 the search for a trapped hole found one that is bound by 0.89 eV, but only 21% of it lies on its leading atom. The distortion that traps the hole costs 0.11 eV, so that its light would peak at 0.50 eV.", "At a charge of +2 and +1, where it isn't stable, the last carriers may be the band's own, which only so small a cell holds near the defect. Each charge's spin was chosen at a k-point that splits degenerate levels, and in PBEsol unless another came close there, so a higher one may be the true one. Only the nearest neighbours are listed, so longer bonds may be left out.", "The functionals r²SCAN+rVV10 and HSE06 agree that this defect can turn negative (an acceptor level), and that it is stable at a charge of 0, −1 and −2. A level counts here however deep it is, and needn't dope the crystal. Of the levels that can be compared, (0/−1) differs most: r²SCAN+rVV10 and HSE06 put it 31% and 39% of the way up their gaps, and differ by 8% of the gap. These results aren't independent: the hybrid starts from r²SCAN+rVV10's structures and spins and tries no other charge, and r²SCAN+rVV10 takes HSE06's band edges. The defect wasn't calculated in DD-RSH-CAM.", "Across a series of dopants on Se's site in this crystal, r²SCAN+rVV10 and HSE06 mostly agree on the trend of the levels that both give as values. Among 6 dopants, 19 pairs of those levels have the same charges and lie at least 5% of the gap apart in some functional, and both put 18 of these pairs in the same order. That leaves out any level that one of them doesn't settle, on which they may agree less. On whether a dopant can turn positive, negative, both or neither anywhere in the gap, they agree for 8 of the 8 whose stable charges both give. DD-RSH-CAM has too few of those levels to be compared."]}, "run_times": {"this_property": ["Our DFT code, r²SCAN single point, 2 runs (6 atoms): 4 s (363 k-points) and 6 s (98 k-points) on 4 vCPUs.", "Our DFT code, r²SCAN single point with band energies, 3 runs (6 atoms): from 4 s (98 k-points, bands at 27 k-points) to 15 s (243 k-points, bands at 4 k-points) on 4 vCPUs, summing to 28 s.", "Our DFT code, HSE06 single point with band energies (6 atoms, 128 k-points, bands at 3 k-points): 21 s on 16 vCPUs (AMD EPYC).", "Our DFT code, r²SCAN DFPT Γ-point phonons, permittivity and Born charges with their ground state (6 atoms, 128 k-points, further k-points of its own for the field's response): 44 s on 4 vCPUs (AMD EPYC 9R45).", "pydefect, finite-size charge corrections, 28 runs: 2 to 8 s each on 4 vCPUs (AMD EPYC), summing to 1.9 min.", "Its runs, timed or not, include those on the perfect crystal, and any on an element, but not those behind its hull of competing phases."]}}